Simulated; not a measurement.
{"formula": "C10H14CuN2O6Se", "space_group": "P-1", "property": "relaxed structure and formation energy", "method": {"name": "r²SCAN+rVV10", "program": "dft", "known_error": "On molecular and organic crystals with hydrogen in our tests, none with a Hubbard U, it put 14 formation energies 0.1 eV per atom below their measured enthalpies, and made volumes 5% too small, on average. Its competing phases and elements may have used any of our builds. Put on one zero, their energies agreed within 0.13 meV per atom in nine of ten, but about one magnetic run in fifty ended in another state."}, "notes": ["The hull is built from a list of measured and predicted phases of these elements, in the same method. Most of those were relaxed by a learned potential and then loosely by DFT, which in a few left the potential's cell as it was.", "In our tests the cohesive energies of 22 transition metals missed by 0.4 eV per atom on average, and a compound carries its elements' errors in proportion.", "The formation energy leaves out zero-point energy, which matters with so much hydrogen.", "The cohesive energy is relative to free atoms, and not to free molecules.", "An organic compound can lie far above the hull and still keep, since its bonds change only over high barriers.", "The groups are judged by their atoms' distances, and leave out bonds to metals.", "A label such as N1 counts that element's sites, in the structure's order.", "Our list of phases has no other structure of this formula, so none was compared.", "r²SCAN binds monovalent Cu in oxides too weakly against divalent Cu and the metal, by about 0.1 eV for each Cu atom in our test against measurement. So it makes Cu₂O unstable against CuO and Cu, though the real one is stable.", "Without a U, the gap in r²SCAN+rVV10 of a compound with moments on an open d shell can be several times too narrow.", "r²SCAN+rVV10 can choose the wrong magnetic order, or give one to a crystal that really has none."], "values": {"formation_energy_eV_per_atom": -0.402, "energy_above_hull_meV_per_atom": 225, "cohesive_energy_eV_per_atom": 4.62, "band_gap_eV": 1.89, "gap_is_direct": true, "least_direct_gap_eV": 1.89, "density_g_per_cm3": 2.11, "volume_Å3_per_atom": 9.28, "magnetic_order": "antiferromagnetic", "kind_of_order_is_decided_in_this_method": true, "net_moment_μB_per_formula_unit": 0.0, "covalent_groups_of_non_metals_per_formula_unit": {"C10H8N2": 1, "H2O": 3, "SeO3": 1}, "dimensions_of_bonding": 0, "is_polar": false, "nearest_neighbours_Å": {"H–O": 0.98, "H–C": 1.08, "N–C": 1.33, "O–Se": 1.68, "Cu–O": 1.93}, "neighbours": {"N1 and N2": "2 C at 1.33 to 1.35 Å (119 to 120° apart) and 1 Cu at 2.00 to 2.01 Å", "H1, H2, H3, H4, H8, H10, H11 and H13": "1 C at 1.08 to 1.09 Å", "H5, H9 and H14": "1 O at 0.98 to 0.99 Å, facing 1 O at 1.76 to 1.81 Å (O–H···O 171 to 178°)", "H6, H7 and H12": "1 O at 0.98 to 0.99 Å, facing 1 O at 1.67 to 1.74 Å (O–H···O 163 to 174°)", "Cu": "3 O (1 at 1.93, 1 at 1.95 and 1 at 2.27 Å) and 2 N at 2.00 and 2.01 Å [CuO₃N₂ square pyramid]", "C1, C3, C4, C7, C9 and C10": "1 H at 1.08 to 1.09 Å and 2 C at 1.39 Å (C–C–C 118 to 120°)", "C2 and C8": "1 H at 1.08 Å, 1 N at 1.33 Å and 1 C at 1.39 Å (N–C–C 122°)", "C5 and C6": "1 N at 1.35 Å and 2 C at 1.39 to 1.47 Å", "O1 and O2": "1 Se at 1.71 to 1.73 Å and 1 Cu at 1.93 to 1.95 Å (Se–O–Cu 121 to 123°)", "O3": "1 H at 1.67 Å (bonded to another atom) and 1 Se at 1.68 Å", "O4": "2 H at 0.98 and 0.99 Å (102° apart) and 1 Cu at 2.27 Å", "O5 and O6": "2 H at 0.98 to 0.99 Å (106° apart)", "Se": "3 O (1 at 1.68, 1 at 1.71 and 1 at 1.73 Å) [SeO₃ trigonal pyramid]"}, "lowest_mixture_of_other_formulas": [{"formula": "(NH4)2CO3·H2O", "space_group": "Pnma", "share_of_atoms": 0.5, "formation_energy_eV_per_atom": -0.855, "structure_is_from": "OQMD"}, {"formula": "C", "share_of_atoms": 0.265}, {"formula": "H2O", "space_group": "R-3", "share_of_atoms": 0.176, "formation_energy_eV_per_atom": -1.067, "structure_is_from": "the Materials Project"}, {"formula": "CuSe", "space_group": "P-3m1", "share_of_atoms": 0.059, "formation_energy_eV_per_atom": -0.189, "structure_is_from": "our own calculations"}], "energy_above_that_mixture_meV_per_atom": 225}, "structure": {"cell": {"a": 7.731, "b": 8.586, "c": 10.277, "alpha": 72.36, "beta": 88.59, "gamma": 76.33}, "sites": [["N", "2i", 0.0507, 0.1885, 0.0615], ["N", "2i", 0.2884, 0.9116, 0.1712], ["H", "2i", 0.0383, 0.5882, 0.3246], ["H", "2i", 0.1406, 0.6207, 0.9045], ["H", "2i", 0.1866, 0.1387, 0.7591], ["H", "2i", 0.2054, 0.4627, 0.1548], ["H", "2i", 0.3027, 0.0042, 0.5573], ["H", "2i", 0.3398, 0.2673, 0.3283], ["H", "2i", 0.3323, 0.4525, 0.4813], ["H", "2i", 0.3608, 0.9061, 0.848], ["H", "2i", 0.3819, 0.1562, 0.5564], ["H", "2i", 0.3875, 0.4415, 0.7709], ["H", "2i", 0.4127, 0.7386, 0.3477], ["H", "2i", 0.4469, 0.0995, 0.3127], ["H", "2i", 0.4168, 0.3523, 0.0305], ["H", "2i", 0.5189, 0.3713, 0.4346], ["Cu", "2i", 0.1232, 0.0659, 0.2578], ["C", "2i", 0.0139, 0.6519, 0.2158], ["C", "2i", 0.0719, 0.6665, 0.9838], ["C", "2i", 0.1074, 0.5818, 0.1221], ["C", "2i", 0.1111, 0.1953, 0.8307], ["C", "2i", 0.1413, 0.1188, 0.9711], ["C", "2i", 0.273, 0.9604, 0.0334], ["C", "2i", 0.3767, 0.8661, 0.9585], ["C", "2i", 0.4074, 0.7707, 0.2374], ["C", "2i", 0.4829, 0.3291, 0.8305], ["C", "2i", 0.5006, 0.7199, 0.0279], ["O", "2i", 0.0832, 0.7931, 0.6916], ["O", "2i", 0.1933, 0.927, 0.4463], ["O", "2i", 0.2645, 0.5983, 0.5609], ["O", "2i", 0.3442, 0.1944, 0.2705], ["O", "2i", 0.3629, 0.0491, 0.6158], ["O", "2i", 0.3943, 0.3613, 0.4445], ["Se", "2i", 0.0927, 0.7682, 0.5329]], "relaxed_in": "r²SCAN+rVV10", "before_relaxation": {"source": "a measured one from the Crystallography Open Database", "space_group": "P-1", "cell": {"a": 8.037, "b": 8.792, "c": 10.337, "alpha": 73.55, "beta": 89.15, "gamma": 74.84}, "sites": [["N", "2i", 0.0475, 0.1842, 0.0683], ["N", "2i", 0.2831, 0.9108, 0.1743], ["H", "2i", 0.0337, 0.6005, 0.2959], ["H", "2i", 0.1391, 0.6295, 0.9139], ["H", "2i", 0.1752, 0.1495, 0.7782], ["H", "2i", 0.1914, 0.4891, 0.14], ["H", "2i", 0.312, 0.001, 0.573], ["H", "2i", 0.331, 0.259, 0.313], ["H", "2i", 0.343, 0.437, 0.472], ["H", "2i", 0.3648, 0.9077, 0.8694], ["H", "2i", 0.376, 0.119, 0.582], ["H", "2i", 0.4079, 0.4199, 0.784], ["H", "2i", 0.4101, 0.7372, 0.3317], ["H", "2i", 0.417, 0.116, 0.302], ["H", "2i", 0.4287, 0.3334, 0.0181], ["H", "2i", 0.483, 0.37, 0.432], ["Cu", "2i", 0.1188, 0.0618, 0.2645], ["C", "2i", 0.0133, 0.6553, 0.204], ["C", "2i", 0.0742, 0.6734, 0.9765], ["C", "2i", 0.1072, 0.589, 0.1117], ["C", "2i", 0.1115, 0.1964, 0.8397], ["C", "2i", 0.1398, 0.1189, 0.9775], ["C", "2i", 0.2723, 0.9609, 0.0381], ["C", "2i", 0.3763, 0.8719, 0.9633], ["C", "2i", 0.4014, 0.7715, 0.2378], ["C", "2i", 0.4888, 0.3234, 0.8308], ["C", "2i", 0.4985, 0.7279, 0.0304], ["O", "2i", 0.0847, 0.7991, 0.687], ["O", "2i", 0.1927, 0.924, 0.4487], ["O", "2i", 0.2724, 0.6059, 0.5613], ["O", "2i", 0.333, 0.1924, 0.2712], ["O", "2i", 0.3627, 0.0458, 0.6207], ["O", "2i", 0.3878, 0.3616, 0.4451], ["Se", "2i", 0.1028, 0.7701, 0.5319]]}}, "measured": ["Measured at an unlisted temperature: a = 8.037 Å, b = 8.792 Å, c = 10.337 Å, α = 73.55°, β = 89.15° and γ = 74.84° (Inorganic Chemistry, 2009; COD 4302056). The relaxed volume is 6.5% smaller. In the measured cell, the relaxed fractional coordinates put every atom but H within 0.12 Å of its measured place, and every H within 0.38 Å. A measured place of H is often rough, above all where it was found with X-rays, which hardly see H and put it too near the atom that it is bonded to."], "notes_on_the_results": {"notes": ["DFT reaches this structure both by itself and after a learned potential has taken the relaxation's first steps. No distortion of lower symmetry was looked for, except any that an order of spins or orbitals brings, so the crystal may be unstable against one.", "Its volume ends 7% smaller than in the measured structure from which it began. The calculation leaves out thermal and zero-point expansion.", "Through its 2 N and 3 O, Cu shares corners with 2 Se. Through its 3 O, Se shares corners with 2 Cu. That count leaves out C.", "The strongest bonds, judged by their lengths, form separate Cu₂C₂₀O₈N₄H₂₀Se₂ and H₂O groups, and the shortest contact between those is H–O at 1.67 Å. Between atoms other than H it is O–O at 2.65 Å.", "The formation energy is relative to N₂ molecules, H₂ molecules, fcc Cu, graphite, O₂ molecules and trigonal Se.", "The band gap is direct, at the zone-boundary point k = (0, 0, 0.5). The conduction bands are as low at Γ, to within 0.01 eV. Here k is in the reciprocal axes of the conventional cell."]}, "run_times": {"relaxation_and_ground_state": ["The learned potential PET-MAD, first guess at the structure, which DFT may not use (68 atoms): 28 s on 4 vCPUs (AMD EPYC).", "r²SCAN+rVV10 single point, 25 runs: from 8 s (68 atoms, 12 k-points, light settings) to 38 s (68 atoms, 12 k-points, spin-polarised, light settings) on 16 vCPUs, summing to 9.4 min.", "r²SCAN+rVV10 relaxation, 5 runs (68 atoms, spin-polarised): from 37 s (12 k-points, 10 steps) to 6.2 min (72 k-points, 6 steps) on 16 vCPUs, summing to 9.6 min.", "r²SCAN+rVV10 single point with band energies, 2 runs (68 atoms, 72 k-points, spin-polarised): 2.8 min (bands at 77 k-points) and 4.2 min (bands at 45 k-points) on 16 vCPUs.", "Together these used 7.0 vCPU-hours."]}}